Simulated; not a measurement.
{"formula": "Ca3Fe3N5", "space_group": "P-1", "property": "effective masses", "method": {"name": "r²SCAN without spin–orbit coupling or phonons, as the bare bands' conductivity masses, averaged over each edge's carriers at 300 K", "program": "The DFT code and BoltzTraP2 26.3.1", "known_error": "We have no test on magnets or on bands as narrow as its holes', whose masses depend strongly on the functional, and whose real carriers often hop as small polarons."}, "notes": ["A carrier's mass is the harmonic mean over directions.", "The distance to the next band is the least at one k-point, among the states within 0.1 eV of the edge.", "The moments are held in their order, which a real crystal may have lost at 300 K. Another order, even of nearly the same energy, can halve or double a heavy mass.", "The remaining notes are on the crystal's structure and ground state.", "r²SCAN can choose the wrong magnetic order, or give one to a crystal that really has none."], "caution": "Some of these results are doubtful; see the notes after them.", "values": {"electron_mass_mₑ": 2.7, "electron_masses_by_direction_mₑ": {"at 7° from c": 1.7, "at 7° from the normal to the bc plane": 3.3, "at 9° from the normal to the ac plane": 4.2}, "electron_density_of_states_mass_mₑ": 3.6, "effective_density_of_conduction_states_at_300_K_per_cm3": 1.7e+20, "distance_to_the_next_conduction_band_of_its_spin_eV": 0.0, "hole_mass_mₑ": 6.1, "hole_masses_by_direction_mₑ": {"at 13° from [111]": 4.2, "at 7° from a": 6.3, "at 5° from [01−1]": 10}, "hole_density_of_states_mass_mₑ": 6.1, "effective_density_of_valence_states_at_300_K_per_cm3": 3.8e+20, "distance_to_the_next_valence_band_of_its_spin_eV": 0.0}, "structure": {"cell": {"a": 5.647, "b": 6.917, "c": 8.356, "alpha": 107.87, "beta": 106.69, "gamma": 94.9}, "sites": [["Ca", "2i", 0.1556, 0.1637, 0.1985], ["Ca", "2i", 0.1719, 0.372, 0.8873], ["Ca", "2i", 0.3051, 0.9173, 0.6029], ["Fe", "2i", 0.1972, 0.4478, 0.5696], ["Fe", "2i", 0.3874, 0.6289, 0.291], ["Fe", "2i", 0.4073, 0.825, 0.975], ["N", "2i", 0.1099, 0.5681, 0.3793], ["N", "2i", 0.245, 0.7331, 0.1099], ["N", "2i", 0.2525, 0.027, 0.8899], ["N", "2i", 0.327, 0.1994, 0.5066], ["N", "2i", 0.4747, 0.6038, 0.7936]], "relaxed_in": "r²SCAN", "starting_structure": "a calculated one from the Materials Project"}, "ground_state": {"method": "r²SCAN", "program": "dft", "energy_above_hull_meV_per_atom": 0, "magnetic_order": "antiferromagnetic"}, "notes_on_the_results": {"notes": ["The gap of these bands, 0.82 eV, is well under HSE06's, 2.14, but HSE06 can overstate the gaps of such compounds, so either may be the nearer.", "The magnetic cell is twice as large as the crystal's primitive cell. That folds the bands, so the next band can be the same one, brought from another wavevector.", "The remaining notes are on the crystal's structure and ground state.", "Without a U, the gap in r²SCAN of a compound with moments on an open d shell can be several times too narrow."]}, "run_times": {"this_property": ["r²SCAN single point with band energies, 7 runs (44 atoms, 80 k-points, spin-polarised): from 52 s (bands at 2 k-points) to 5.5 min (bands at 320 k-points) on 16 vCPUs (AMD EPYC), summing to 21 min.", "BoltzTraP2, band interpolation and Boltzmann transport (44 atoms, 20 bands, 586 irreducible k-points): 32 s on 4 vCPUs (AMD EPYC).", "Together these used 5.5 vCPU-hours."]}}